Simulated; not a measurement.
{"what": "the Ta 4f, Al 2p and O 1s XPS lines at a defect", "defect": "a vacancy of O", "place": "2.0 Å from the electrode's outer plane at interface 2", "stack": "amorphous Al₂O₃ between TaN(001) electrodes with 4.8 more O per nm²", "series": ["XPS lines: A vacancy of O, in a stack of amorphous Al₂O₃ between TaN(001) electrodes with 4.8 more O per nm², by its depth", "XPS lines: A vacancy of O at the interface, for amorphous Al₂O₃ between electrodes, by the electrode"], "model": "The clean cell has 327 atoms and an area of 126 Å², with sides of 11.2 and 11.2 Å. It repeats the electrode and the oxide with no vacuum, so it's a shorted capacitor with two interfaces, whose outer planes of metal are 19.5 Å apart. The electrode is 5 atomic planes of stoichiometric rock-salt TaN(001). It has r²SCAN's lattice. The oxide has 6 O atoms beyond its formula for each interface. So thin a glass lies partly in layers along the electrodes. In r²SCAN this glass's bands lie about 0.4 eV higher in its middle than near its faces, which a charged defect feels. The learned potential PET-MAD melted the oxide and cooled it over 19 ps to its bulk's density, with springs that kept the electrode whole and the layers from mixing. r²SCAN took the lowest of 3 such stacks, tried 28 local disturbances on it (none of the last round lowered it by over 0.06 eV), and relaxed its atoms and period. It is one model, and a real interface has many structures. A barrier comes from a straight line through the oxide's inner potentials, extended towards the metal, though in a glass they can bend. ", "method": "XPS binding energies by ΔSCF in VASP 6.6.1, with plane waves to 420 eV and PAW potentials, in the meta-GGA r²SCAN, the meta-GGA LAK and the GGA PBEsol, each self-consistent. A binding energy is the total energy with one core electron taken from one atom, less the ground state's, with the atoms held. The valence electrons relax about the hole. The hole is spherical and has no spin, and the other core electrons are frozen, so there are no multiplets, spin–orbit splittings, satellites or widths. The structures were relaxed beforehand in our DFT code's r²SCAN. The runs have the one k-point (¼, ¼, 0), 0.2 eV of Gaussian smearing and no spin. The electron goes to the Fermi level, so the cell stays neutral. The hole's periodic images are removed by this study's own model of a Gaussian charge between grounded plates, with the oxide's calculated optical permittivity. The metal's electrons screen the hole, partly on its own atom, whose gain is counted in the bands within about 1 eV of the Fermi level. Holes are made only in the metal and within about 5.5 Å of it, since in so small a cell a further one and its images can pull the oxide's conduction band down to the Fermi level. The defect has the lowest form that a search found near its site, from starts that were built by rule or proposed by learned potentials. It's named as it was built, and its bonds show what it became. Only a few of the added and near atoms have a hole. Most near ones were picked for a bond to an added atom or for the largest change of their potential in our DFT code, so they aren't typical. The Fermi level sets its charge. Its own images are removed by that model too, with the static permittivity and a charge that is fitted to the far atoms' levels. The PAW files are Al_GW, N, O and Ta_sv_GW. Where mixing didn't settle, a run went on by direct minimisation, and any error from FEXCP is that first try's.", "known_errors": "Against measurements, this study's HSE06 values (r²SCAN's at metals) were off on average by 0.32 eV (28.4%) in 55 shifts of atoms at interfaces or defects (with the right sign in 50 of the 51 of 0.3 eV or more), 0.33 eV (12.1%) in 16 shifts between layers (with the right sign in 16 of the 16 of 0.3 eV or more) and 0.42 eV (42% of a typical shift of 1 eV) in 38 lines counted from another element's or from a metal's Fermi level. Our marks are 25% with nine right signs in ten for each of the first two groups, and 0.5 eV for the third. By those, the first misses. Without GeO₂'s values, whose miss led us to change Ge's PAW file, the first group was 0.29 eV (26.6%) off, and the first misses. 49 more measured values have no calculated one. A measured peak's assignment to a bonding is itself often inferred, and some were measured on another shell, as Ga's and Ge's 3d. Of the shifts in the first two groups, O's 12 were 0.50 eV (32.1%) off. As a test of the frozen core, HSE06's shifts between gas molecules were set against all-electron ΔSCF in PySCF: Ta 4f was, in one shift, 0.02 eV (1%) too small; Al 2p was, on average over 2 shifts, 0.15 eV (12%) off; O 1s was, on average over 15 shifts, 0.02 eV (1%) off. The oxide's binding energies include this model's interface dipole, and are probably too high: against 18 measurements, such stacks' barriers for electrons in our DFT code's HSE06 were 0.8 eV off on average (25%) with oxidised interfaces and 1.3 eV (42%) with stoichiometric ones, mostly too low. In r²SCAN, in two stacks on Ru, a 4 × 4 mesh of k-points lowered the metal's line by 0.12 to 0.13 eV, which can be most of a metal atom's shift, and six of the oxide's by up to 0.06 eV (6% of a shift of 1 eV). In four stacks, twice the area moved eight of the oxide's lines by −0.07 to +0.12 eV. It raised most those whose hole draws part of an electron into the oxide, as happens where the barrier is low. ", "notes": ["In r²SCAN this glass's bands lie about 0.4 eV higher in its middle than near its faces, which a charged defect feels. "], "conventions": "A shift is positive where the binding energy is higher, and counts from a layer's mean line in the clean stack: Ta 4f from that of the electrode and Al 2p and O 1s from that of the amorphous Al₂O₃. A mean line is that of the layer's regular inner atoms, with their mean initial state and the mean screening of up to three of them. In the oxide they are those 3 to 5.5 Å from the metal, which screens them more than it would a thick film, and so unevenly that this zero is uncertain by a few tenths of an eV. A shift's initial-state part is that of the core's Kohn–Sham level in the ground state, and its final-state part is the rest, which comes from how the hole is screened. Each binding energy is calculated as a difference from the same line in a gas, and put on an absolute scale by the measured Al 2p at 79.33 eV in Al(C₅H₇O₂)₃ (as given in Schaaf, Lawrence Berkeley Laboratory preprint LBL-4176, 1975, on an old scale that is probably about 0.2 eV low) and O 1s at 539.9 eV in H₂O (as given in Huang, J. Chem. Theory Comput., 20, 7990, 2024). A shift uses no measured value. Bader charges are our DFT code's, in r²SCAN, without the hole. Atoms keep their numbers in the clean stack. A depth counts from the plane that divides two layers, which an interface's own atoms can lie on either side of. Added atoms follow the last. A change is an atom's binding energy with the defect, less its own in the clean stack. Places in Å count from the defect's centre, with z across the layers.", "mean_lines_of_the_clean_stack": [{"line": "Ta 4f", "layer": "electrode", "inner_atoms": 13, "of_which_a_hole_counts_in_the_mean": 1, "shift_eV": "the zero", "Ta 4f binding energy from the Fermi level, less that of gaseous TaF₅ from the vacuum, eV": {"r²SCAN": -11.74, "LAK": -11.65, "PBEsol": -11.28}, "standard_deviation_of_their_initial_state_shifts_in_PBEsol_eV": 0.23}, {"line": "Al 2p", "layer": "amorphous Al₂O₃", "inner_atoms": 25, "of_which_a_hole_counts_in_the_mean": 3, "shift_eV": "the zero", "Al 2p binding energy from the Fermi level, eV": {"r²SCAN": 75.4, "LAK": 75.5, "PBEsol": 75.38}, "standard_deviation_of_their_initial_state_shifts_in_PBEsol_eV": 0.35, "part of the line that is screening by the other layers, in the continuum model, eV": -0.56}, {"line": "O 1s", "layer": "amorphous Al₂O₃", "inner_atoms": 34, "of_which_a_hole_counts_in_the_mean": 3, "shift_eV": "the zero", "O 1s binding energy from the Fermi level, eV": {"r²SCAN": 532.05, "LAK": 532.11, "PBEsol": 532.1}, "standard_deviation_of_their_initial_state_shifts_in_PBEsol_eV": 0.5, "part of the line that is screening by the other layers, in the continuum model, eV": -0.49}], "the_same_atoms_in_the_clean_stack": [{"atom": "Ta13", "place": "in the electrode's outer plane at interface 2", "bonds_angstrom": {"O231": 1.842, "N2": 2.119, "N3": 2.183, "N31": 2.235, "N8": 2.265, "N9": 2.381}, "bader_charge": 2.42, "Ta 4f shift, eV": {"r²SCAN": 0.72, "LAK": 0.73, "PBEsol": 0.58}, "parts_of_PBEsol's_shift_eV": {"initial_state": 0.42, "final_state": 0.16}, "Ta 4f binding energy from the Fermi level, less that of gaseous TaF₅ from the vacuum, eV": {"r²SCAN": -11.02, "LAK": -10.92, "PBEsol": -10.7}}, {"atom": "Al187", "place": "3.3 Å into the amorphous Al₂O₃ from the electrode's outer plane at interface 2", "bonds_angstrom": {"O231": 1.781, "O203": 1.813, "O171": 1.862, "O300": 1.928, "O202": 1.946}, "bader_charge": 2.6, "Al 2p shift, eV": {"r²SCAN": -0.2, "LAK": -0.22, "PBEsol": -0.19}, "parts_of_PBEsol's_shift_eV": {"initial_state": -0.04, "final_state": -0.15}, "Al 2p binding energy from the Fermi level, eV": {"r²SCAN": 75.2, "LAK": 75.28, "PBEsol": 75.19}, "its_gain_of_electrons_with_the_hole_in_r²SCAN": 0.0}, {"atom": "O166", "place": "2.0 Å into the amorphous Al₂O₃ from the electrode's outer plane at interface 2", "bonds_angstrom": {"Al266": 1.737, "Ta14": 1.908}, "bond_angles_degrees": [127], "bader_charge": -1.4, "O 1s shift, eV": {"r²SCAN": -1.61, "LAK": -1.58, "PBEsol": -1.56}, "parts_of_PBEsol's_shift_eV": {"initial_state": -0.26, "final_state": -1.3}, "O 1s binding energy from the Fermi level, eV": {"r²SCAN": 530.43, "LAK": 530.53, "PBEsol": 530.54}, "its_gain_of_electrons_with_the_hole_in_r²SCAN": -0.01}], "with_the_defect": [{"place": "2.0 Å into the amorphous Al₂O₃ from the electrode's outer plane at interface 2", "atoms_with_a_hole": [{"atom": "Ta13", "which": "2.0 Å from the defect's centre", "place": "in the electrode's outer plane at interface 2", "bonds_angstrom": {"N2": 2.035, "N8": 2.209, "N3": 2.225, "N31": 2.302, "N9": 2.308}, "bader_charge": 1.67, "Ta 4f shift, eV": {"r²SCAN": -0.01, "LAK": 0.01, "PBEsol": -0.07}, "parts_of_PBEsol's_shift_eV": {"initial_state": 0.0, "final_state": -0.07}, "Ta 4f binding energy from the Fermi level, less that of gaseous TaF₅ from the vacuum, eV": {"r²SCAN": -11.75, "LAK": -11.64, "PBEsol": -11.35}, "change_eV": {"r²SCAN": -0.73, "LAK": -0.73, "PBEsol": -0.65}, "parts_of_PBEsol's_change_eV": {"initial_state": -0.41, "final_state": -0.24}}, {"atom": "Al187", "which": "1.6 Å from the defect's centre", "place": "3.1 Å into the amorphous Al₂O₃ from the electrode's outer plane at interface 2", "bonds_angstrom": {"O203": 1.849, "O300": 1.912, "O171": 1.917, "O202": 1.993}, "bader_charge": 1.99, "Al 2p shift, eV": {"r²SCAN": -1.44, "LAK": -1.52, "PBEsol": -1.28}, "parts_of_PBEsol's_shift_eV": {"initial_state": 0.16, "final_state": -1.44}, "Al 2p binding energy from the Fermi level, eV": {"r²SCAN": 73.97, "LAK": 73.98, "PBEsol": 74.1}, "its_gain_of_electrons_with_the_hole_in_r²SCAN": -0.13, "change_eV": {"r²SCAN": -1.23, "LAK": -1.3, "PBEsol": -1.09}, "parts_of_PBEsol's_change_eV": {"initial_state": 0.2, "final_state": -1.29}}, {"atom": "O166", "which": "3.4 Å from the defect's centre", "place": "2.0 Å into the amorphous Al₂O₃ from the electrode's outer plane at interface 2", "bonds_angstrom": {"Al266": 1.75, "Ta14": 1.86}, "bond_angles_degrees": [132], "bader_charge": -1.36, "O 1s shift, eV": {"r²SCAN": -1.13, "LAK": -1.1, "PBEsol": -1.12}, "parts_of_PBEsol's_shift_eV": {"initial_state": 0.27, "final_state": -1.39}, "O 1s binding energy from the Fermi level, eV": {"r²SCAN": 530.92, "LAK": 531.01, "PBEsol": 530.98}, "its_gain_of_electrons_with_the_hole_in_r²SCAN": 0.0, "change_eV": {"r²SCAN": 0.49, "LAK": 0.48, "PBEsol": 0.44}, "parts_of_PBEsol's_change_eV": {"initial_state": 0.53, "final_state": -0.09}}], "near_atoms_angstrom": {"Al187": [-0.91, -0.77, -1.12], "Ta13": [0.18, 0.1, 2.03], "O202": [-0.63, 0.71, -2.43], "O300": [-1.51, -2.19, 0.01], "N2": [2.17, 0.39, 1.7], "N9": [-2.07, -0.37, 2.13], "N8": [0.59, -2.07, 2.13], "N3": [-0.41, 2.24, 2.11], "O171": [-0.5, -2.2, -2.33], "O313": [1.69, 2.79, 0.06], "O203": [-2.59, -0.64, -1.9], "O166": [-2.74, 1.97, -0.02], "Ta20": [-1.64, -2.5, 1.79], "O274": [3.06, -1.84, -0.14], "Ta14": [-2.54, 1.75, 1.82], "Ta12": [2.74, -1.67, 1.61], "O252": [1.31, 2.52, -2.31]}, "PBEsol's initial-state changes of the near atoms' lines, with no hole, eV": {"Al187 2p": 0.2, "Ta13 4f": -0.41, "O202 1s": 0.15, "O300 1s": 0.05, "N2 1s": 0.34, "N9 1s": 0.22, "N8 1s": 0.02, "N3 1s": 0.08, "O171 1s": -0.14, "O313 1s": 0.08, "O203 1s": -0.04, "O166 1s": 0.53, "Ta20 4f": -0.1, "O274 1s": -0.13, "Ta14 4f": 0.3, "Ta12 4f": -0.02, "O252 1s": 0.0}}], "agreement_of_the_functionals_on_the_changes": {"margin": 0.1, "all methods": {"on_each_atom's_sign": {"agree": 3, "disagree": 0}, "on_each_pair's_order": {"agree": 3, "disagree": 0}}, "LAK against r²SCAN": {"on_each_atom's_sign": {"agree": 3, "disagree": 0}, "on_each_pair's_order": {"agree": 3, "disagree": 0}, "mean_difference": -0.0267, "mean_absolute_difference_as_percent_of_the_mean_size": 3.3, "mean_absolute_difference_in_changes_between_atoms_as_percent_of_their_mean_size": 4.1}, "PBEsol against r²SCAN": {"on_each_atom's_sign": {"agree": 3, "disagree": 0}, "on_each_pair's_order": {"agree": 3, "disagree": 0}, "mean_difference": 0.0567, "mean_absolute_difference_as_percent_of_the_mean_size": 11.0, "mean_absolute_difference_in_changes_between_atoms_as_percent_of_their_mean_size": 11.0}}, "median minutes for one hole on 32 CPUs, with each functional starting from the last one's orbitals": {"PBEsol": 8.4, "r²SCAN": 7.5, "LAK": 5.6}, "run_times": ["single points of the ground state in VASP, in PBEsol, then r²SCAN, then LAK, 2 runs (326 to 327 atoms): 1,024 to 1,866 s each on 32 vCPUs (AMD EPYC, Intel Xeon).", "single points with a core hole in VASP, in PBEsol, then r²SCAN, then LAK, 13 runs (326 to 327 atoms): 842 to 3,851 s each on 32 vCPUs (AMD EPYC, Intel Xeon)."]}